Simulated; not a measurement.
{"formula": "Y3PTe2", "space_group": "P-3m1", "property": "band gap", "method": {"name": "HSE06, without phonons or spin–orbit coupling, but for the values that name the coupling", "program": "dft", "known_error": "In our tests HSE06 closed several narrow gaps, of up to 0.3 eV, and an optical one of 0.75 eV. A zero can also be false where the real crystal has a lower symmetry."}, "notes": ["The calculation keeps the crystal's symmetry, so it could miss a gap that needs orbitals or charges to order, or atoms to pair."], "values": {"band_gap_eV": 0.0, "band_gap_with_spin_orbit_eV": 0.0}, "structure": {"cell": {"a": 4.172, "c": 10.651}, "sites": [["Y", "1a", 0, 0, 0], ["Y", "2d", "1/3", "2/3", 0.3656], ["P", "1b", 0, 0, 0.5], ["Te", "2d", "1/3", "2/3", 0.824]], "relaxed_in": "r²SCAN+rVV10", "starting_structure": "a calculated one from the Open Quantum Materials Database"}, "ground_state": {"method": "r²SCAN+rVV10", "program": "dft", "energy_above_hull_meV_per_atom": 34, "band_gap_eV": 0.0, "band_gap_with_spin_orbit_eV": 0.0, "magnetic_order": "none"}, "notes_on_the_results": {"notes": ["When HSE06 is made self-consistent with spin–orbit coupling, there is still no gap."]}, "run_times": {"this_property": ["HSE06 single point with band energies (6 atoms, 144 k-points, bands at 5 k-points): 19 s on 16 vCPUs (AMD EPYC).", "r²SCAN+SOC single point with band energies (6 atoms, 243 k-points, with a search for the band edges over many further k-points): 11 s on 16 vCPUs (Intel Xeon).", "HSE06+SOC single point with band energies (6 atoms, 144 k-points, bands at 2 k-points): 2.8 min on 16 vCPUs (AMD EPYC).", "r²SCAN single point, 2 runs (6 atoms): 4 s (72 k-points) and 7 s (576 k-points) on 4 vCPUs (AMD EPYC).", "r²SCAN single point with band energies (6 atoms, 400 k-points, bands at 192 k-points): 5 s on 16 vCPUs (AMD EPYC).", "Together these used 55 vCPU-minutes."]}}